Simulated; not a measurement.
{"formula": "VCo3", "space_group": "P6_3/mmc", "property": "plasma frequency and Fermi velocity", "method": {"name": "r²SCAN", "program": "The DFT code and BoltzTraP2 26.3.1", "known_error": "In our tests on 28 metals, its plasma frequencies missed the measured ones by 13% in the median and were mostly too high, most of all in the magnets Fe and FeSn, at 1.7 and 2.6 times the measured."}, "notes": ["BoltzTraP2 interpolated the bands from 7904 irreducible k-points. The sums over the Fermi surface are at 300 K, without spin–orbit coupling. The plasma frequency is Drude's, unscreened. All electrons are taken to have one mean free path λ, which isn't calculated. Correlations that make electrons heavier are left out.", "These are the figures of the magnetic order that is given, and can change much with that order.", "The remaining notes are on the crystal's structure and ground state.", "r²SCAN puts the magnetic metals Cr, Fe and Co too low in energy beside many of their compounds, so one that has been made can seem unstable, most of all where that element is among its competing phases.", "r²SCAN can give a metal moments that are too large, or that the real one lacks, and can choose the wrong order."], "values": {"plasma_frequency_eV": 2.8, "rms_fermi_velocity_1e5_m_per_s": 2.12, "resistivity_times_mean_free_path_1e-16_ohm_m2": 17.2, "lowest_plasma_frequency_eV": 2.43, "highest_plasma_frequency_eV": 2.96, "resistivity_times_mean_free_path_along_best_axis_1e-16_ohm_m2": 16.9, "resistivity_times_mean_free_path_along_worst_axis_1e-16_ohm_m2": 18.0, "spin_polarisation_of_current_percent": -46}, "structure": {"cell": {"a": 4.978, "c": 12.136}, "sites": [["V", "2b", 0, 0, 0.25], ["V", "4f", "1/3", "2/3", 0.089], ["Co", "6h", 0.5042, 0.0084, 0.25], ["Co", "12k", 0.1664, 0.3328, 0.5827]], "relaxed_in": "r²SCAN", "starting_structure": "a calculated one from the Materials Project"}, "ground_state": {"method": "r²SCAN", "program": "dft", "energy_above_hull_meV_per_atom": 35, "magnetic_order": "ferrimagnetic"}, "notes_on_the_results": {"notes": ["The plasma frequency is 2.96 eV in the ab plane and 2.43 along c, with a root mean square of 2.80.", "The resistivity times λ is 16.9 × 10⁻¹⁶ Ω m² in the ab plane and 18.0 along c, with a harmonic mean of 17.2.", "The mean plasma frequency is 1.46 eV for the majority spin and 2.39 eV for the minority spin, which add in squares. In these sums the two spins have 0.03 and 0.69 states per eV and atom, with root-mean-square velocities of 5.29 and 1.85 × 10⁵ m/s. With one relaxation time, the current's spin polarisation is 46%, in favour of the minority spin."]}, "run_times": {"this_property": ["r²SCAN single point with band energies, 73 runs (24 atoms, 400 k-points, spin-polarised): from 41 s (bands at 42 k-points) to 2.6 min (bands at 213 k-points) on 16 vCPUs (AMD EPYC), summing to 96 min.", "BoltzTraP2, band interpolation and Boltzmann transport, 6 runs (24 atoms, 31 bands): from 7 s (42 irreducible k-points) to 2.8 min (3,024 irreducible k-points) on 4 vCPUs (AMD EPYC), summing to 3.8 min.", "BoltzTraP2, band interpolation and Boltzmann transport (24 atoms, 31 bands, 7,904 irreducible k-points): 7.7 min on 32 vCPUs (Intel Xeon).", "Together these used 30 vCPU-hours."]}}